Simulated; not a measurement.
{"formula": "Cu3In", "space_group": "Pmmn", "property": "electric field gradients and quadrupole couplings", "method": {"name": "r²SCAN", "program": "dft", "known_error": "In our tests on 74 crystals, 83 quadrupole couplings of various elements lay typically 10% from the measured ones, and within 25% four times in five, though small ones can be far off."}, "notes": ["The gradients are for atoms at rest. Vzz is the tensor's principal value of largest size. A coupling is the size of eQVzz/h, for the isotope's tabulated quadrupole moment Q (Stone, IAEA, INDC(NDS)-0833, 2021). A site's number counts its element's sites in the structure's order.", "Spin–orbit coupling is left out, which can move the gradients at and beside In. In our tests it moved some heavy elements' by next to nothing, and Bi's in Bi₂Se₃ by over half."], "caution": "Some of these results are doubtful; see the notes after them.", "structure": {"origin_choice": 2, "cell": {"a": 4.295, "b": 5.354, "c": 4.818}, "sites": [["Cu", "2a", 0.25, 0.25, 0.2066], ["Cu", "4e", 0.25, 0.5047, 0.6502], ["In", "2b", 0.25, 0.75, 0.147]], "relaxed_in": "r²SCAN", "starting_structure": "a calculated one from the Alexandria database"}, "values": {"sites": {"Cu1": {"Vzz_1e21_V_per_m2": -0.96, "asymmetry": 0.25, "Vzz_axis": "along a", "isotope": "63Cu", "quadrupole_coupling_size_MHz": 5.1, "highest_NQR_line_MHz": 2.58}, "Cu2": {"Vzz_1e21_V_per_m2": 1.79, "asymmetry": 0.21, "Vzz_axis": "towards a neighbouring In", "isotope": "63Cu", "quadrupole_coupling_size_MHz": 9.5, "highest_NQR_line_MHz": 4.78}, "In": {"Vzz_1e21_V_per_m2": -1.55, "asymmetry": 0.58, "isotope": "115In", "quadrupole_coupling_size_MHz": 28.9, "highest_NQR_line_MHz": 4.68}}}, "ground_state": {"method": "r²SCAN", "program": "dft", "energy_above_hull_meV_per_atom": 24, "magnetic_order": "none"}, "notes_on_the_results": {"notes": ["At Cu2, a coarser mesh of k-points changes the gradient by 5%.", "By Löwdin's projections, Cu1's d orbitals hold 9.78 electrons, and dxy + dx²−y² − (dxz + dyz)/2 − dz² is 0.00, with z along the axis of Vzz; Cu2's d orbitals hold 9.78 electrons, and dxy + dx²−y² − (dxz + dyz)/2 − dz² is 0.00, with z along the axis of Vzz. These counts move charge from anions to cations, so they compare only between sites with like neighbours, and to about 0.03 electron. A positive imbalance makes Vzz more positive, but uneven p orbitals, which aren't counted, often outweigh it.", "At In, a coarser mesh of k-points may change the gradient by up to a quarter, or by 0.04 × 10²¹ V/m² where it is small."]}, "run_times": {"this_property": ["r²SCAN single point with electric field gradients, 2 runs (8 atoms): 13 s (1,760 k-points) and 27 s (3,432 k-points) on 16 vCPUs (AMD EPYC).", "r²SCAN single point (8 atoms, 784 k-points): 34 s on 4 vCPUs (AMD EPYC).", "Together these used 13 vCPU-minutes."]}}